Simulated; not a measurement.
{"defect": "a dangling bond on Si, backed by three C", "passivant": "F", "place": "0.3 Å into the 4H-SiC from interface 1, 4H-SiC(1-100) under SiO₂", "stack": "SiO₂ on 4H-SiC(1-100)", "series": ["one dangling bond's passivants (at H162, a dangling bond on Si, backed by three C) in a stack of SiO₂ on 4H-SiC(1-100), by the passivant", "F on the dangling bonds in a stack of SiO₂ on 4H-SiC(1-100)"], "model": "The clean cell has 265 atoms and is 12.3 × 10.1 Å in the plane. It repeats 13 Å of 4H-SiC and 12 Å of amorphous SiO₂, with no vacuum. In the plane the 4H-SiC has r²SCAN's lattice constant (a = 3.078 Å). The film is one small, fully bonded network of about 2.2 g/cm³, which stands in for the glass. Interface 1 has seven Si–O, four C–Si and three C–O bonds to the film. Interface 2 has seven Si–O, five C–Si and two C–O bonds to the film. The cell is one of 48 networks that were annealed by switching bonds under a model of springs, with four H atoms on chosen sorts of site. The learned potential PET-MAD relaxed the lowest, and r²SCAN chose among eight for a low energy, a clean gap, a small field in the channel and a usual density. The cell was aged until 47 anneals and pushes with PET-MAD proposed nothing that r²SCAN put 0.01 eV lower. r²SCAN then relaxed its atoms and its period. A real interface has many local structures, and this is only one.", "method": "Plane-wave PAW DFT in our DFT code, with waves that fade out about a cutoff of 510 eV and end at 561, the one k-point (¼, ¼, ¼) and 0.01 eV of Gaussian smearing. The meta-GGA r²SCAN and the screened hybrid HSE06 each relaxed all the atoms, at a fixed lattice. The learned potential PET-MAD, which knows no charge, relaxed 12 starts of the bare defect and 40 with the passivant, and proposed their forms. Rough neutral single points, and then the relaxed states' orbitals, suggested which charges could be stable with the Fermi level between about -1.6 and 4.7 eV on HSE06's scale below. No charge past ±4 was tried, nor past ±2 in a cell that differs from the clean one only by an O atom or an added H. r²SCAN relaxed the likeliest forms, and any that were built by rule, with the charge +1, 0 or −1 when bare and 0 with the passivant. In each charge that the passivated one held, it also relaxed any new form among the lowest two that another learned potential found from those forms and 32 or more distortions. For the passivated defect that search had two rounds, whose starts and forms are counted together, repeats included. The second had more and other distortions, and handed up to twice as many forms to r²SCAN. HSE06 relaxed the lowest of them, and further starts. Each charge's lowest state was then solved again with a free spin and a search for lower electronic states. A charge counts only if it stays at the defect, and its periodic images are removed by this study's own solution of Komsa and Pasquarello's model for layered dielectrics. The single points are only of the charges that HSE06 holds. So small a cell can't show a shallow level. A layer's band edges are calculated apart, in the same functional on a k-mesh, and lined up by the potential at its inner atoms. They are the bulk material's, and lack a thin layer's confinement, though a monolayer's are those of the lone sheet. A crystal's have r²SCAN's shift from spin–orbit coupling, which nothing else has, and a glass's lie in the tails of its bands. No energy has vibrations or temperature.", "known_errors": "Against 10 measured activation energies of H₂'s reaction with dangling bonds and of the H's loss, with zero-point terms, HSE06 was 0.35 eV off on average (16% of their size). That missed our marks, but beat predicting no change between like cases. The others' mean misses were: HISS 0.36 eV (17%), r²SCAN 0.39 eV (18%). At the Si and Ge of a channel, its barriers counted from H₂ in the gas were on average 0.33 eV too low (21%), and its energies to free an H atom 0.48 eV too high (18%). Some of the measured barriers count from H₂ dissolved in the oxide, which could move that first error by 0.1 eV (6%) either way. Those are all in Si, SiGe, SiC or SiO₂, and no other material's, passivant's or step's energy was checked. r²SCAN's anharmonic X–H stretches were on average 2.6% from 12 measured ones, some of them on free surfaces. That failed our check, as it did no better between like cases than predicting no change. Against 10 measured levels of dangling bonds at Si and SiC under SiO₂, HSE06 was 0.58 eV off on average (28% of the gap). That failed our check, as it did no better between like cases than predicting no change. On Si its +1/0 levels were on average 0.31 eV too low (28%), and its 0/−1 levels 0.13 eV too high (12%). On SiC those of a C adatom over a second-layer C, which may not be the measured centre, were 2.01 eV too high (62%). On the hollow site, which was tried afterwards, its +1/0 level was 0.43 eV too low (13%), and its 0/−1 level 0.92 eV too high (28%). Against 46 measured levels of main-group defects in bulk crystals, placed in the middle of such stacks' channels, HSE06 gave a value for 43, and was 0.13 eV off on average (7% of the gap). That missed our marks, but beat predicting no change between like cases. Against 24 measured levels of transition metals placed likewise, HSE06 was 0.18 eV off on average (13% of the gap). That passed our check. Against 9 measured levels in insulators, which are less surely assigned, HSE06 gave a value for 7, and was 0.54 eV off on average (8% of the insulator's calculated gap), mostly too low. That missed our marks, but beat predicting no change between like cases. Against 36 measured valence offsets at insulators, HSE06 was 0.73 eV off on average (36% of their size), mostly too low. That missed our marks, but beat predicting no change between like cases. HSE06's isotropic hyperfine couplings were a median of 22% from 9 measured ones. That missed our marks, but beat predicting no change between like cases. A 4×4 k-mesh moved r²SCAN's formation energies of seven defects by up to 0.03 eV (about 1%) in a stack on Si that is 12 Å wide, and a Si vacancy's by 0.18 eV (about 5%) in one of 11 Å. The search for forms had one round unless the method says two, and it can miss a lower one, above all in a glass. After one round, a harder search put some charge over 0.1 eV lower in r²SCAN in 18 of 70 random defects, by 0.55 eV on average (19% of those formation energies) and up to 1.3. After two, a third round did so in 8 of 50 others, by 0.47 eV on average (23% of those formation energies) and up to 1.0. A state with fewer than two unpaired electrons had our DFT code's light search for lower electronic states, and its standard one lowered none of 180 such states. In 139 defects, VASP's r²SCAN levels on the same structures differed by 0.02 eV on average (0.8% of the first layer's HSE06 gap). In 73 cases drawn at random, a wider search from another seed found a passivated form over 0.1 eV lower in r²SCAN for 21, by up to 3.44 eV (74% of its binding energy). In 69 cases, VASP's r²SCAN binding energy on the same structures differed by 0.03 eV on average (0.5%).", "notes": ["The stack was built round an H atom at this site, so a larger passivant may have less room than one that was there as the insulator grew.", "In each charge the search preferred forms in which the passivant stays as a cap on that atom. One with other bonds can be lower.", "The lone interstitial: In HSE06's charge +1 it brings the new bonds C76–F266 and Si99–F266. In HSE06's charge −1 it brings the new bonds Si66–F266, Si99–F266 and Si100–F266.", "With the passivant: No other charge was run, as no form had an orbital at the defect that could take one in that range. This cell can't show a shallow level.", "With the passivant: The defect may have further levels in its own layer's wider gap, since a charge whose orbital lies in the bands of 4H-SiC can't be kept on it here."], "conventions": "Edges, levels and orbitals count from each functional's own valence edge of 4H-SiC, where that layer comes nearest to the bare defect, though a lone interstitial inside that layer counts from the edge at its own place. A built-in field makes that edge vary with depth, which moves any energy that changes the charge. A binding energy is what it takes to remove the passivant, and a reaction energy is negative where passivation gives energy off. An energy at an edge or at mid-gap has the Fermi level there in 4H-SiC, and each defect in its lowest held charge. Atoms keep their numbers in the clean stack, added ones follow those, and z runs across the layers. Each near atom is at its periodic image nearest the defect, so a bond may cross the cell's edge. An IAO charge is an atom's charge in our DFT code's intrinsic atomic orbitals.", "band_edges_eV": {"HSE06": {"4H-SiC": {"valence": 0.0, "conduction": 3.13}, "amorphous SiO₂": {"valence": -2.15, "conduction": 5.32}}, "HISS": {"4H-SiC": {"valence": 0.0, "conduction": 3.67}, "amorphous SiO₂": {"valence": -2.48, "conduction": 6.06}}, "TASK": {"4H-SiC": {"valence": 0.0, "conduction": 2.96}, "amorphous SiO₂": {"valence": -1.96, "conduction": 6.54}}, "r²SCAN": {"4H-SiC": {"valence": 0.0, "conduction": 2.6}, "amorphous SiO₂": {"valence": -1.72, "conduction": 4.64}}, "G₀W₀ from HSE06, in the bulk crystal, on HSE06's scale, with no like correction to the defect's levels": {"known_error": "G₀W₀'s edges aren't shown to be better than the hybrids'. It has no vertex terms or vibrations, its gap of Si is 1.41 eV, or 26% over the 1.12 measured at room temperature, and a start from r²SCAN made seven crystals' gaps 6 to 15% narrower.", "4H-SiC": {"valence": -0.68, "conduction": 3.01}}}, "binding_energy_eV": {"against a free F atom": {"with both in charge 0": {"HSE06": 6.36, "HISS": 6.5, "r²SCAN": 6.56}, "at the valence edge": {"HSE06": 4.79, "HISS": 4.64, "r²SCAN": 5.47}, "at mid-gap": {"HSE06": 6.36, "HISS": 6.48, "r²SCAN": 6.56}, "at the conduction edge": {"HSE06": 6.18, "HISS": 6.27, "r²SCAN": 6.5}}, "against interstitial F, as found at one place 5.1 Å into the 4H-SiC": {"at the valence edge, where HSE06 gives that the charge +1": {"HSE06": 4.74, "r²SCAN": 5.6}, "at mid-gap, where HSE06 gives that the charge −1": {"HSE06": 6.68, "r²SCAN": 6.52}, "at the conduction edge, where HSE06 gives that the charge −1": {"HSE06": 4.94, "r²SCAN": 5.16}}}, "reaction_energy_at_mid-gap_eV": {"exchanging atoms with F₂ molecules": {"HSE06": -5.58, "HISS": -5.83, "r²SCAN": -5.71}, "from HF, giving off 1/2 H₂": {"HSE06": -2.67, "HISS": -2.79, "r²SCAN": -2.89}}, "effect on the gap of 4H-SiC": {"bare, it has a deep level in the gap; with the passivant, it is neutral across the gap": ["HSE06", "HISS", "r²SCAN"]}, "lowest_held_charges_as_the_Fermi_level_rises_through_that_gap": {"bare": {"HSE06": ["+1", "0", "−1"], "HISS": ["+1", "0", "−1"], "TASK": ["+1", "0", "−1"], "r²SCAN": ["+1", "0", "−1"]}, "passivated": {"HSE06": ["0"], "HISS": ["0"], "r²SCAN": ["0"]}}, "charge_transition_levels_eV": {"bare": {"+1/0": {"HSE06": 1.57, "HISS": 1.86, "TASK": 1.24, "r²SCAN": 1.09}, "0/−1": {"HSE06": 2.95, "HISS": 3.44, "TASK": 2.79, "r²SCAN": 2.54}}, "passivated": "No deep level was found."}, "agreement_of_the_functionals": {"spread_of_the_binding_energy_at_mid-gap": "0.20 eV, or 3% of HSE06's binding energy", "all_give_the_reaction_with_the_elements_one_sign": true, "all_give_one_effect_on_the_gap": true}, "bare_at_mid-gap_in_HSE06": [{"charge": "+1", "net_spin_moment_mu_B": 0, "atoms": [{"atom": "Si154", "bonds_angstrom": {"C147": 1.799, "C148": 1.799, "C156": 1.805}, "bond_angles_degrees": [117.5, 117.6, 117.9], "iao_charge": 1.21, "iao_charge_in_the_clean_stack": 0.92}], "largest_move_of_a_host_atom_angstrom": {"within 5 Å": 0.34, "beyond": 0.04}, "localised_orbitals": [{"eV": 2.15, "spin": "both", "filling": 0.0, "share_on_the_near_atoms": 0.8, "largest_shares": {"Si154": 0.41}}], "included_correction_for_periodic_images_eV": 0.12}], "passivated_in_HSE06": [{"charge": "0", "net_spin_moment_mu_B": 0, "atoms": [{"atom": "F266", "bonds_angstrom": {"Si154": 1.592}, "iao_charge": -0.52}, {"atom": "Si154", "bonds_angstrom": {"F266": 1.592, "C147": 1.862, "C148": 1.863, "C156": 1.873}, "bond_angles_degrees": [107.9, 107.9, 109.2, 110.4, 110.5, 110.8], "iao_charge": 1.37, "iao_charge_in_the_clean_stack": 0.92}], "new_bonds_angstrom": {"Si154–F266": 1.59}, "largest_move_of_a_host_atom_angstrom": {"within 5 Å": 0.04, "beyond": 0.02}, "included_correction_for_periodic_images_eV": 0.0, "near_atoms_angstrom": {"F266": [0.02, -0.25, 0.75], "Si154": [-0.02, 0.25, -0.75], "C147": [-1.53, -0.47, -1.57], "C148": [1.53, -0.36, -1.6], "C156": [-0.09, 2.12, -0.77], "O257": [-2.9, -0.32, 0.86], "Si180": [-0.85, 2.82, 0.76], "O211": [-0.42, 2.15, 2.14], "O254": [1.8, -2.54, 0.09], "Si153": [-3.04, 0.19, -0.67], "Si146": [1.57, -2.23, -1.53], "Si157": [3.04, 0.3, -0.69], "O246": [3.02, -0.31, 0.82], "Si145": [-1.5, -2.34, -1.59], "Si142": [1.46, 2.72, -1.65], "Si141": [-1.57, 2.74, -1.75], "Si122": [-1.55, 0.19, -3.35], "Si125": [1.52, 0.23, -3.37], "O238": [0.02, -1.01, 3.75]}}], "run_times": ["r²SCAN relaxation in our DFT code, 21 runs (264 to 266 atoms): 40 to 349 s each on 16 vCPUs (AMD EPYC, AMD EPYC 9755, Intel Xeon, Intel Xeon 6975P-C, Intel Xeon Platinum 8488C).", "search of the defect's forms with the learned potential PET-MAD, 5 runs (264 to 266 atoms): 199 to 482 s each on 16 vCPUs (AMD EPYC, Intel Xeon).", "r²SCAN single point with a search for lower states in our DFT code, 10 runs (264 to 266 atoms): 82 to 308 s each on 16 vCPUs (AMD EPYC, Intel Xeon).", "r²SCAN rough single points on the proposed forms in our DFT code, 8 runs (264 to 266 atoms): 38 to 360 s each on 16 vCPUs (AMD EPYC, Intel Xeon).", "HSE06 relaxation in our DFT code, 6 runs (265 to 266 atoms): 218 to 750 s each on 16 vCPUs (AMD EPYC, Intel Xeon, Intel Xeon Platinum 8488C).", "HSE06 single point with a search for lower states in our DFT code, 4 runs (264 to 265 atoms): 26 to 42 s each on one H200.", "HSE06 relaxation in our DFT code, 3 runs (264 atoms): 12 to 25 s each on one H200.", "HISS single point with a search for lower states in our DFT code, 3 runs (264 atoms): 45 to 70 s each on one H200.", "HISS single point with a search for lower states in our DFT code (265 atoms): 60 s on one H100.", "TASK single point with a search for lower states in our DFT code, 4 runs (264 to 265 atoms): 78 to 128 s each on 16 vCPUs (AMD EPYC).", "relaxations with a learned potential, and not DFT, 8 runs (265 to 266 atoms): 7 to 20 s each on one shared H100.", "HSE06 single point with a search for lower states in our DFT code, 4 runs (265 to 266 atoms): 528 to 979 s each on 32 vCPUs (AMD EPYC, AMD EPYC 9755, Intel Xeon).", "HISS single point with a search for lower states in our DFT code (265 atoms): 1,665 s on 32 vCPUs (Intel Xeon)."]}